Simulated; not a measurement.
{"formula": "Ca2MgS3", "space_group": "Immm", "property": "effective masses", "method": {"name": "r²SCAN without spin–orbit coupling or phonons, as the bare bands' conductivity masses, averaged over each edge's carriers at 300 K", "program": "The DFT code and BoltzTraP2 26.3.1", "known_error": "In our tests against HSE06 with spin–orbit coupling, r²SCAN's mean masses were 8% off for the electrons of 12 semiconductors and 13% off for the holes of nine, which were mostly too light."}, "notes": ["A carrier's mass is the harmonic mean over directions.", "The distance to the next band is the least at one k-point, among the states within 0.1 eV of the edge.", "Coordinates of k are in the reciprocal axes of the conventional cell.", "The remaining notes are on the crystal's structure and ground state.", "The gap in r²SCAN is typically 20 to 30% too narrow, by our tests."], "caution": "The crystal's structure or ground state is in some doubt; see the notes after the results.", "values": {"electron_mass_mₑ": 0.45, "electron_masses_by_direction_mₑ": {"along a": 0.39, "along c": 0.42, "along b": 0.6}, "electron_density_of_states_mass_mₑ": 0.79, "effective_density_of_conduction_states_at_300_K_per_cm3": 1.8e+19, "conduction_bottom_at": "zone-boundary point k = (0, 0, 1)", "distance_to_the_next_conduction_band_eV": 0.78, "hole_mass_mₑ": 0.92, "hole_masses_by_direction_mₑ": {"along b": 0.65, "along c": 1.1, "along a": 1.2}, "hole_density_of_states_mass_mₑ": 1.1, "effective_density_of_valence_states_at_300_K_per_cm3": 2.7e+19, "valence_top_at": "Γ", "distance_to_the_next_valence_band_eV": 0.0}, "structure": {"cell": {"a": 3.899, "b": 5.594, "c": 11.725}, "sites": [["Ca", "4i", 0, 0, 0.3325], ["Mg", "2a", 0, 0, 0], ["S", "2d", 0.5, 0, 0.5], ["S", "4j", 0.5, 0, 0.1548]], "relaxed_in": "r²SCAN", "starting_structure": "a calculated one from the Alexandria database"}, "ground_state": {"method": "r²SCAN", "program": "dft", "energy_above_hull_meV_per_atom": 40, "magnetic_order": "none"}, "notes_on_the_results": {"notes": ["The remaining notes are on the crystal's structure and ground state.", "Another structure of this formula, one from OQMD in space group P-3m1, lies 13 meV per atom below the crystal."]}, "run_times": {"this_property": ["r²SCAN single point with band energies, 4 runs (6 atoms, 64 k-points): from 12 s (bands at 77 k-points) to 22 s (bands at 249 k-points) on 4 vCPUs (Intel Xeon), summing to 72 s.", "r²SCAN single point with band energies, 2 runs (6 atoms, 64 k-points, bands at 320 k-points): 6 to 19 s each on 16 vCPUs (Intel Xeon).", "BoltzTraP2, band interpolation and Boltzmann transport (6 atoms, 5 bands, 667 irreducible k-points): 44 s on 4 vCPUs (AMD EPYC).", "Together these used 14 vCPU-minutes."]}}